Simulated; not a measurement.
{"formula": "LaAg8Te6", "space_group": "R-3", "property": "orbital make-up of the electronic states", "method": {"name": "r²SCAN+rVV10, with Löwdin's projections of the states", "program": "our DFT code", "known_error": "In our tests on 61 crystals, our DFT code and VASP agreed within 0.05 eV on a centre and 1 point on a share nine times in ten, but another choice of orbitals often changes a share by 10 to 60% of itself, and typically moves a centre by 0.1 eV, or by 0.3 for an early metal's d and 0.7 for a metal's p."}, "notes": ["Our DFT code projects the states on free atoms' orbitals, made orthogonal by Löwdin's method, and our own script averages over energy, so counts and shares are approximate.", "A shell's centre is the mean energy of the middle 80% of its filled states, over all its element's atoms, and its marks are the means around their 10% and 90% points. Its count includes its share of the bonds, so a formally empty shell has one too.", "Energies are from the Fermi level, and states are counted down to −12 eV, or −17 for La 5d, Te 5s and Te 5p. A shell may have gaps between its marks, so its centre is a mean and needn't be a level. Weight in a distant band can pull a mark far out, and the centre too.", "Densities of states are of both spins, and are converged to about 5%, except beside narrow peaks and in dips. Those at the Fermi level are averaged over about 0.1 eV, so beside a steep edge they take in its tail.", "The rest of the states lies in shells that aren't named, such as most elements' outer s, or in no orbital, as between the atoms. Most metals' empty p shells aren't projected on, so their neighbours' counts and shares take in part of that weight.", "The d shell of La is wide enough to take in part of the neighbours' states, so its weight in the filled states and at the Fermi level can be too high.", "The f shell of La is empty in the free atom, so its count is mixed in from other states, and its weight in the filled states and at the Fermi level depends much on the projection.", "These states are calculated without spin–orbit coupling, which would split Te 5p."], "structure": {"cell": {"a": 7.714, "c": 22.88}, "sites": [["Ag", "6c", 0, 0, 0.4351], ["Ag", "18f", 0.0286, 0.256, 0.138], ["La", "3a", 0, 0, 0], ["Te", "18f", 0.0029, 0.2988, 0.2602]], "relaxed_in": "r²SCAN+rVV10", "starting_structure": "a calculated one from the Alexandria database"}, "values": {"filled_shells": {"Ag 4d": {"electrons_per_atom": 9.9, "centre_eV": -4.2, "lower_mark_eV": -5.2, "upper_mark_eV": -2.9}, "La 5d": {"electrons_per_atom": 2.1, "centre_eV": null, "lower_mark_eV": null, "upper_mark_eV": -0.6}, "La 4f": {"electrons_per_atom": 0.2, "centre_eV": -1.06, "lower_mark_eV": -4.5, "upper_mark_eV": -0.1}, "Te 5s": {"electrons_per_atom": 1.8, "centre_eV": -10.93, "lower_mark_eV": -11.4, "upper_mark_eV": -6.9}, "Te 5p": {"electrons_per_atom": 4.6, "centre_eV": -2.3, "lower_mark_eV": -5.1, "upper_mark_eV": -0.4}}, "states_at_the_fermi_level_per_eV_per_atom": 0.35, "mean_states_per_eV_per_atom_in_ranges_from_the_fermi_level": {"−1.5 to 0 eV": 0.71, "−0.3 to 0 eV": 0.53, "0 to 0.3 eV": 0.19, "0 to 1.5 eV": 0.044}, "shares_at_the_fermi_level_percent": {"Te 5p": 75, "Ag 4d": 16, "La 4f": 2, "La 5d": 2, "Te 5s": 1, "the rest": 4}, "states_at_the_fermi_level_per_eV_per_atom_of_its_element": {"Ag 4d": 0.1, "La 5d": 0.11, "La 4f": 0.13, "Te 5s": 0.004, "Te 5p": 0.66}}, "ground_state": {"method": "r²SCAN+rVV10", "program": "our DFT code", "energy_above_hull_meV_per_atom": 44, "magnetic_order": "none"}, "notes_on_the_results": {"notes": ["Part of La 5d lies far down, among the s bands, which pull its lower mark down to −8.9 eV, and can pull its centre too, which comes out at −2.59 eV, so neither is given as a value.", "Within 1.5 eV of the Fermi level the density of states, per eV and atom and averaged over about 0.1 eV, is highest (0.84) at −1.35 eV. It stays above half of that from −2.33 to −0.03 eV, which reaches beyond those 1.5 eV. Unaveraged, it is under 0.002, as in a gap or a very light band, from about +0.49 to +1.59 eV.", "The remaining notes are on the crystal's structure and ground state.", "The ground state's Fermi level lies about 0.5 eV below a gap of about 1.1 eV, with 1 hole between them for every 15 atoms."]}, "run_times": {"this_property": ["Our DFT code, r²SCAN+rVV10 single point with density of states (15 atoms, 6×6×6 k-mesh, 10×10×10 k-mesh for the density of states): 40 s on 16 vCPUs (AMD EPYC)."]}}